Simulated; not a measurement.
{"formula": "BaPd2Si2", "space_group": "Cmcm", "property": "plasma frequency and Fermi velocity", "method": {"name": "r²SCAN", "program": "The DFT code and BoltzTraP2 26.3.1", "known_error": "In our tests on 28 metals, its plasma frequencies missed the measured ones by 13% in the median and were mostly too high, most of all in the magnets Fe and FeSn, at 1.7 and 2.6 times the measured."}, "notes": ["BoltzTraP2 interpolated the bands from 436 irreducible k-points. The sums over the Fermi surface are at 300 K, without spin–orbit coupling. The plasma frequency is Drude's, unscreened. All electrons are taken to have one mean free path λ, which isn't calculated. Correlations that make electrons heavier are left out."], "caution": "The crystal's structure or ground state is in some doubt; see the notes after the results.", "structure": {"cell": {"a": 6.993, "b": 5.623, "c": 11.488}, "sites": [["Ba", "4c", 0, 0.2072, 0.25], ["Pd", "8e", 0.2028, 0, 0], ["Si", "8f", 0, 0.3163, 0.5676]], "relaxed_in": "r²SCAN", "starting_structure": "a calculated one, made by putting other elements into a structure from the Materials Project or the Crystallography Open Database and relaxing it with the learned potential PET-OMat"}, "values": {"plasma_frequency_eV": 3.46, "rms_fermi_velocity_1e5_m_per_s": 6.39, "resistivity_times_mean_free_path_1e-16_ohm_m2": 27.2, "lowest_plasma_frequency_eV": 3.07, "highest_plasma_frequency_eV": 3.76, "resistivity_times_mean_free_path_along_best_axis_1e-16_ohm_m2": 24.9, "resistivity_times_mean_free_path_along_worst_axis_1e-16_ohm_m2": 29.7}, "ground_state": {"method": "r²SCAN", "program": "dft", "energy_above_hull_meV_per_atom": 22, "magnetic_order": "none"}, "notes_on_the_results": {"notes": ["The plasma frequency is 3.76 eV along b, 3.52 along c and 3.07 along a, with a root mean square of 3.46. On their own k-mesh, these sums have 0.25 states per eV and atom at the Fermi level.", "The resistivity times λ is 24.9 × 10⁻¹⁶ Ω m² along b, 27.4 along c and 29.7 along a, with a harmonic mean of 27.2.", "The remaining notes are on the crystal's structure and ground state.", "The crystal lies 22 meV per atom above another structure of this formula, one built by analogy with a form of BaPt₂Si₂, in space group C2/c."]}, "run_times": {"this_property": ["r²SCAN single point with band energies, 5 runs (10 atoms, 216 k-points): from 10 s (bands at 75 k-points) to 23 s (bands at 436 k-points) on 16 vCPUs (AMD EPYC), summing to 92 s.", "BoltzTraP2, band interpolation and Boltzmann transport, 3 runs (10 atoms, 8 bands): from 6 s (75 irreducible k-points) to 6 s (436 irreducible k-points) on 4 vCPUs (AMD EPYC), summing to 18 s.", "Together these used 26 vCPU-minutes."]}}